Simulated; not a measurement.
{"formula": "Ni9CuSn2", "space_group": "P4/mmm", "property": "plasma frequency and Fermi velocity", "method": {"name": "r²SCAN", "program": "The DFT code and BoltzTraP2 26.3.1", "known_error": "In our tests on 28 metals, its plasma frequencies missed the measured ones by 13% in the median and were mostly too high, most of all in the magnets Fe and FeSn, at 1.7 and 2.6 times the measured."}, "notes": ["BoltzTraP2 interpolated the bands from 889 irreducible k-points. The sums over the Fermi surface are at 300 K, without spin–orbit coupling. The plasma frequency is Drude's, unscreened. All electrons are taken to have one mean free path λ, which isn't calculated. Correlations that make electrons heavier are left out.", "These are the figures of the magnetic order that is given, and can change much with that order.", "The remaining notes are on the crystal's structure and ground state.", "r²SCAN can give a metal moments that are too large, or that the real one lacks, and can choose the wrong order."], "caution": "The crystal's structure or ground state is in some doubt; see the notes after the results.", "values": {"plasma_frequency_eV": 3.46, "rms_fermi_velocity_1e5_m_per_s": 2.53, "resistivity_times_mean_free_path_1e-16_ohm_m2": 13.0, "lowest_plasma_frequency_eV": 3.17, "highest_plasma_frequency_eV": 3.6, "resistivity_times_mean_free_path_along_best_axis_1e-16_ohm_m2": 11.9, "resistivity_times_mean_free_path_along_worst_axis_1e-16_ohm_m2": 15.8, "spin_polarisation_of_current_percent": 27}, "structure": {"cell": {"a": 3.654, "c": 10.75}, "sites": [["Ni", "1a", 0, 0, 0], ["Ni", "2e", 0, 0.5, 0.5], ["Ni", "2g", 0, 0, 0.3289], ["Ni", "4i", 0, 0.5, 0.1528], ["Cu", "1c", 0.5, 0.5, 0], ["Sn", "2h", 0.5, 0.5, 0.3248]], "relaxed_in": "r²SCAN", "starting_structure": "a calculated one from the Alexandria database"}, "ground_state": {"method": "r²SCAN", "program": "dft", "energy_above_hull_meV_per_atom": 45, "magnetic_order": "ferromagnetic", "kind_of_order_is_decided_in_this_method": false}, "notes_on_the_results": {"notes": ["The plasma frequency is 3.60 eV in the ab plane and 3.17 along c, with a root mean square of 3.46.", "The resistivity times λ is 11.9 × 10⁻¹⁶ Ω m² in the ab plane and 15.8 along c, with a harmonic mean of 13.0.", "The mean plasma frequency is 2.76 eV for the majority spin and 2.10 eV for the minority spin, which add in squares. In these sums the two spins have 0.13 and 0.73 states per eV and atom, with root-mean-square velocities of 5.18 and 1.67 × 10⁵ m/s. With one relaxation time, the current's spin polarisation is 27%, in favour of the majority spin.", "The remaining notes are on the crystal's structure and ground state.", "The magnetic order is undecided, since the lowest states are too close to rank with confidence."]}, "run_times": {"this_property": ["r²SCAN single point with band energies, 9 runs (12 atoms, 784 k-points, spin-polarised): from 25 s (bands at 296 k-points) to 2.0 min (bands at 320 k-points) on 16 vCPUs, summing to 7.4 min.", "BoltzTraP2, band interpolation and Boltzmann transport, 4 runs (12 atoms, 24 bands): from 8 s (60 irreducible k-points) to 21 s (889 irreducible k-points) on 4 vCPUs (AMD EPYC), summing to 48 s.", "Together these used 2.0 vCPU-hours."]}}